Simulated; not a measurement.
{"formula": "Np2Se5", "space_group": "P4_2/nmc", "property": "optical response and colour of a metal", "method": {"name": "r²SCAN", "program": "dft", "known_error": "In our tests on 21 metals, its reflectance near 633 nm missed the measured one by 4 percentage points in the median, but by 19 to 28 in copper, TiN and AuAl₂, and in an earlier test by 38 in VN."}, "notes": ["The spectrum is that of independent particles, without local fields or spin–orbit coupling. The free electrons' damping isn't calculated, but taken as 0.1 eV. The transitions between bands are smeared by 0.1 eV, and their lifetimes, which would smooth peaks and dips, are left out.", "A reflectance is a flat surface's at normal incidence, and the colour is that of its mirror reflection in daylight. They and ε are means over polarisations. The film is free-standing and has that mean ε, and the sunlight is AM1.5G. The sphere is far smaller than the wavelength, and a value for a range is a mean over photon energy. The dip is the lowest clear local minimum from 390 to 750 nm, and its place is only rough.", "These are the figures of the magnetic order that is given, and can change much with that order. The plasma energy and colour can be far off if the moments are false. Correlation, which makes the electrons of a narrow f band heavier, is left out, so the real plasma energies are probably lower. r²SCAN misplaces the f levels of Np, so the transitions from or to them are unreliable.", "The lowest plasmon is taken as the first energy at which ε₁ rises through zero with an ε₂ under 2, or under 5 if that zero is sharp. The strongest peak of energy loss can lie far higher. Over 8 eV ε₁ often grazes zero, so the plasmon can be many eV wide, and another zero could have counted. Its energy hasn't been tested against measurement.", "The remaining notes are on the crystal's structure and ground state.", "A partly filled 5f shell has several states in r²SCAN, and a calculation can end in one that is up to 0.1 eV per atom above the lowest, with another gap and another ranking of the magnetic orders.", "The ground state's moments on neptunium are the spins alone, without the orbital moments that spin–orbit coupling brings. The real moments on neptunium, and their order, may be quite different, or they may vanish.", "r²SCAN puts the filled 5f levels of neptunium too high and the empty ones too low, which can close a gap, and then makes its magnetic order unreliable.", "r²SCAN can give a metal moments that are too large, or that the real one lacks, and can choose the wrong order."], "caution": "The crystal's structure or ground state is in some doubt; see the notes after the results.", "structure": {"origin_choice": 2, "cell": {"a": 5.489, "c": 10.925}, "sites": [["Np", "4d", 0.25, 0.25, 0.1493], ["Se", "2a", 0.75, 0.25, 0.75], ["Se", "8g", 0.25, 0.508, 0.8969]], "relaxed_in": "r²SCAN", "starting_structure": "a measured one from the Crystallography Open Database"}, "values": {"unscreened_plasma_energy_of_free_electrons_eV": 3.98, "least_unscreened_plasma_energy_over_polarisations_eV": 0.69, "polarisation_of_plasmon_and_onset": "across c", "lowest_plasmon_eV": 18.42, "interband_onset_eV": null, "reflectance_percent": {"450 nm": 27, "550 nm": 26, "633 nm": 41, "650 nm": 44}, "permittivity_at_633_nm": {"ε1": 0.79, "ε2": 4.0}, "dip_in_reflectance": {"wavelength_nm": 520, "reflectance_percent": 24}, "interband_ε2": {"0.5 eV": 25, "0.75 eV": 14, "1 eV": 14, "1.25 eV": 12, "1.5 eV": 7.9, "2 eV": 3.7, "3 eV": 5.3, "5 eV": 9.7}, "colour_CIELAB": {"L*": 61, "a*": 12, "b*": 3, "C*": 12}, "sunlight_absorbed_by_an_opaque_piece_percent": 54, "daylight_through_a_10_nm_film_percent": 65, "width_of_hyperbolic_range_eV": 0.47, "absorption_of_a_small_sphere_in_water_um2_per_um3": {"400 to 700 nm": 20, "700 to 1350 nm": 6.9}, "mean_interband_ε2_from_800_to_2500_nm": 14}, "ground_state": {"method": "r²SCAN", "program": "dft", "energy_above_hull_meV_per_atom": 13, "magnetic_order": "ferromagnetic", "kind_of_order_is_decided_in_this_method": false}, "notes_on_the_results": {"notes": ["The free electrons' plasma energy is 3.98 eV (4.8 across c and 0.7 along c). The plasmon is given for light polarised across c, where the crystal conducts best. That polarisation's ε₁ first rises through zero at 2.17 eV, but with an ε₂ of 4.4 that is too damped to count as a plasmon. With such a loss a zero counts only if its width is under a fifth of its energy, and this one's width is 0.87 eV. The lowest zero that is sharp, or has little loss, is the plasmon at 18.42 eV.", "Up to 8 eV, the mean ε₂ of the transitions between bands has a local peak of 10 at 5.5 eV. For light polarised across c, the ε₂ of the transitions between bands is already over 1 at 0.3 eV, the lowest energy that is looked at, so no onset is given. A clear window, in which it stays under 1 just above the plasmon, is looked for only where the plasmon lies under 5 eV.", "At 633 nm, by axis, ε is −3.0 + 4.6i across c and 8.3 + 2.8i along c. Depending on the polarisation, it reflects 49% across c and 25% along c, a contrast of 23 points by the unrounded values.", "Between 0.5 and 5 eV, a small sphere of it in water absorbs with its most prominent peak at 1.97 eV, where its cross-section for each volume is 31 μm² per μm³ and ε is −2.8 + 4.6i for the polarisation that absorbs most. The sphere's plasmon needs ε₁ near −3.5 and a small ε₂.", "From 1.35 eV to 1.82 eV the crystal is hyperbolic: ε₁ is negative for one polarisation and positive for another, and in both larger in size than ε₂. The loss matters least at 1.68 eV, where ε is −8.4 + 7.2i across c and 8.3 + 3.7i along c. Its lower end is set by the negative ε₁, and just beyond it ε is −15 + 15i across c. Its upper end is set by the negative ε₁, and just beyond it ε is −5.2 + 5.3i across c.", "The remaining notes are on the crystal's structure and ground state.", "The magnetic order is undecided, since the states that were compared may fill their orbitals differently."]}, "run_times": {"this_property": ["r²SCAN single point with independent-particle optics (14 atoms, 294 k-points, 140 empty bands, k·p interpolation between the k-points, spin-polarised): 3.6 h on 16 vCPUs (AMD EPYC)."]}}